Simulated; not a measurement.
{"formula": "Hf0.952Co0.048Se2", "space_group": "P-3m1", "property": "random alloy", "of": {"alloy": "Hf1-xCoxSe2", "x": 0.048}, "method": {"name": "r²SCAN+rVV10 on a special quasirandom cell of 63 atoms, at 0 K and without the entropy of mixing", "program": "The DFT code, and icet 4.0 for the arrangement", "known_error": "We have no test on such alloys, and in our tests on eight alloys of two metals, the mixing energy missed the measured or fitted one by 17 meV per atom on average, and by 48 in Cu–Au."}, "notes": ["In our tests two codes' mixing energies differed by up to 1.3 meV per atom, which here would be 0.09 eV in the interaction parameter.", "The cell holds a single Co atom, so it shows an isolated impurity and no clusters.", "The distances are means over each shared site's 6 nearest atoms."], "caution": "Some of these results are doubtful; see the notes after them.", "values": {"mixing_energy_meV_per_atom": 18.9, "interaction_parameter_eV_per_shared_site": 1.25, "formation_energy_eV_per_atom": -1.467, "net_spin_moment_μB_per_atom": 0.0, "density_g_per_cm3": 7.38, "volume_Å3_per_atom": 24.82, "volume_above_vegards_law_percent": 0.0, "mean_nearest_neighbour_distances_Å": {"Hf–Se": 2.67, "Co–Se": 2.49}}, "structure": {"cell": {"a": 3.733, "c": 6.17}, "sites": [[{"Hf": 0.952, "Co": 0.048}, "1a", 0, 0, 0], ["Se", "2d", "1/3", "2/3", 0.2518]], "relaxed_in": "r²SCAN+rVV10", "starting_structure": "one between the relaxed HfSe2 and CoSe2, both begun in the structure of HfSe2, which is a calculated one from the Materials Project"}, "ground_state": {"method": "r²SCAN+rVV10", "program": "dft", "energy_above_hull_meV_per_atom": 22}, "notes_on_the_results": {"notes": ["The cell has no gap in r²SCAN+rVV10, so HSE06 wasn't run.", "Among measured and predicted phases the hull is of HfSe2 (P-3m1) and CoSe2 (Pnnm), and lies 3 meV per atom below the end members in this structure, from which the mixing energy is taken.", "The mixing energy takes the end members on the cell's own k-points, and would be 18.7 meV per atom with them on their usual meshes. In our tests on small cells of metals, the k-points left errors of up to 4 meV per atom in the mixing energy.", "Neither end member was found to have moments, and the cell was started with parallel spins on Co. Another cell, which was started without spin, gave a mixing energy of 18.9 meV per atom, at x = 0.0476. No other start was tried, so a lower state may exist.", "The cell ended with next to no moment.", "The structure is the supercell's average, in HfSe2's symmetry, and the atoms lie up to 0.18 Å from its sites. A learned potential took the relaxation's first steps, and DFT finished it.", "The formation energy is relative to hcp Hf, ferromagnetic fcc Co (lower in r²SCAN+rVV10 than its usual form) and trigonal Se."]}, "run_times": {"this_property": ["r²SCAN+rVV10 single point, 3 runs (3 atoms): from 4 s (196 k-points) to 5 s (600 k-points) on 4 vCPUs, summing to 14 s.", "r²SCAN+rVV10 relaxation, 2 runs (3 atoms): 11 s (288 k-points, 7 steps) and 17 s (600 k-points, 3 steps) on 4 vCPUs (Intel Xeon).", "r²SCAN+rVV10 single point with band energies, 3 runs (3 atoms, 320 k-points): from 6 s (bands at 30 k-points) to 12 s (bands at 207 k-points) on 4 vCPUs, summing to 26 s.", "r²SCAN+rVV10+SOC single point with band energies (3 atoms, 196 k-points, bands at 10 k-points): 5 s on 4 vCPUs (AMD EPYC).", "r²SCAN+rVV10+SOC single point with band energies (3 atoms, 196 k-points, with a search for the band edges over many further k-points): 3 s on 16 vCPUs (AMD EPYC).", "The learned potential PET-OMat, first guess at the structure, which DFT may not use (3 atoms): 8 s on 4 vCPUs (AMD EPYC).", "r²SCAN+rVV10 single point, 13 runs: from 3 s (3 atoms, 240 k-points, spin-polarised) to 34 s (3 atoms, 1,680 k-points) on 4 vCPUs (AMD EPYC), summing to 1.9 min.", "r²SCAN+rVV10 single point, 6 runs: from 4 s (6 atoms, 350 k-points, spin-polarised, light settings) to 3.5 min (63 atoms, 80 k-points) on 16 vCPUs, summing to 7.8 min.", "r²SCAN+rVV10 relaxation, 3 runs (3 atoms): from 4 s (288 k-points, 3 steps) to 9 s (864 k-points, 7 steps) on 4 vCPUs (AMD EPYC), summing to 18 s.", "r²SCAN+rVV10 relaxation, 3 runs: from 6 s (3 atoms, 4,500 k-points, 6 steps) to 15 min (63 atoms, 36 k-points, spin-polarised, 7 steps) on 16 vCPUs, summing to 19 min.", "r²SCAN+rVV10 relaxation (63 atoms, 36 k-points, spin-polarised, 7 steps): 5.2 min on 32 vCPUs (AMD EPYC).", "r²SCAN+rVV10 single point with band energies (3 atoms, 972 k-points, bands at 439 k-points): 7 s on 4 vCPUs (AMD EPYC).", "The learned potential PET-OMat, relaxations of the shaken end members, with the choice of their supercell (63 atoms): 22 s on 4 vCPUs (Intel Xeon).", "icet and the learned potential PET-OMat, search for a special quasirandom structure, and its relaxation to start DFT from (63 atoms): 84 s on 4 vCPUs (Intel Xeon).", "Together these used 10 vCPU-hours.", "Of these, the runs added for a random alloy's supercell (methods run: r²SCAN+rVV10, a learned potential) used 10 vCPU-hours.", "A calculation may also rest on runs that weren't added for it.", "Its runs, timed or not, include those on its pure end members."]}}